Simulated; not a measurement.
{"material": "amorphous As₅₀Se₃₄Te₁₆", "nominal_atomic_percent": {"As": 50.0, "Se": 34.0, "Te": 16.0}, "how_its_cells_were_made": "A learned potential (a NEP) cooled 6 melts of about 100 atoms (starting temperature 1200 K) at 0.7 K/ps, under 0.3 GPa, and another, PET-MAD, annealed them. VASP, in r²SCAN+rVV10 without spin, then relaxed each glass's atoms and volume at 0 K. The melts were cooled under a load, which was chosen to bring six trial glasses near their measured densities. So fast a quench leaves more disorder than a real glass has, and the composition may really crystallise or unmix.", "cell": "Number 5 of 6. One cell's values scatter about the glass's.", "atoms_in_the_cell": {"As": 50, "Se": 34, "Te": 16}, "structure": {"method": "A learned potential's quench, last relaxed in r²SCAN+rVV10 by our DFT code.", "cubic_cell_side_angstrom": 14.321, "positions_angstrom": {"As": [[3.54, 8.55, 6.68], [7.65, 0.54, 1.05], [4.25, 5.15, 11.28], [8.17, 13.55, 11.89], [3.73, 2.79, 2.18], [8.55, 4.28, 9.82], [11.76, 9.52, 9.58], [13.88, 6.16, 9.98], [9.61, 10.83, 9.83], [3.43, 1.88, 11.86], [10.91, 0.24, 4.35], [13.77, 13.67, 2.06], [5.45, 4.24, 8.09], [4.16, 8.99, 4.34], [14.03, 10.35, 14.22], [13.68, 6.61, 13.5], [10.59, 2.93, 7.06], [12.4, 10.48, 2.35], [10.77, 5.85, 5.29], [0.49, 13.64, 7.22], [0.62, 4.07, 11.02], [8.17, 8.11, 0.47], [2.65, 7.3, 3.39], [7.15, 11.13, 4.74], [1.48, 13.3, 13.12], [2.2, 8.71, 1.4], [12.13, 11.85, 13.52], [8.45, 9.71, 6.32], [4.9, 10.39, 7.59], [2.85, 3.47, 10.02], [7.78, 4.81, 7.44], [12.21, 7.28, 6.79], [7.65, 13.46, 5.46], [6.19, 9.22, 1.7], [11.44, 5.57, 13.17], [1.36, 1.41, 8.45], [10.83, 10.03, 4.24], [7.64, 3.32, 12.85], [1.58, 9.99, 6.12], [6.23, 5.3, 13.52], [0.57, 9.24, 8.21], [11.57, 12.67, 1.48], [1.7, 2.41, 13.59], [12.75, 2.74, 1.06], [9.85, 2.37, 3.46], [2.61, 2.3, 5.31], [1.72, 11.02, 9.6], [14.18, 11.75, 3.6], [6.41, 11.52, 0.1], [12.02, 4.96, 2.06]], "Se": [[13.92, 6.36, 1.56], [2.82, 0.95, 0.89], [11.2, 0.61, 6.71], [11.53, 6.06, 10.87], [5.23, 6.3, 9.38], [8.59, 11.77, 13.55], [4.39, 8.35, 0.36], [1.53, 10.95, 12.71], [13.32, 12.47, 10.05], [7.36, 13.52, 7.85], [2.51, 12.48, 7.86], [8.27, 2.68, 6.46], [2.49, 14.08, 11.05], [12.88, 10.56, 7.72], [10.48, 1.9, 1.17], [6.83, 2.76, 10.62], [8.95, 11.02, 3.09], [12.63, 4.54, 4.33], [7.54, 1.78, 3.12], [3.95, 9.93, 9.78], [6.1, 1.92, 14.08], [10.29, 2.69, 9.44], [13.13, 5.31, 7.85], [10.16, 13.04, 10.65], [0.85, 3.01, 6.73], [4.98, 12.57, 12.79], [13.84, 2.14, 9.82], [12.38, 3.35, 13.05], [12.74, 8.78, 12.95], [6.87, 9.01, 8.0], [1.75, 3.44, 3.4], [10.38, 7.9, 8.29], [6.08, 13.21, 1.83], [13.07, 1.02, 3.68]], "Te": [[4.99, 13.76, 5.11], [8.03, 5.59, 1.24], [10.37, 7.55, 3.32], [2.17, 11.22, 2.34], [13.3, 13.82, 12.22], [3.01, 4.52, 0.22], [1.77, 14.05, 4.94], [4.13, 4.98, 5.9], [5.14, 0.82, 7.49], [9.66, 11.8, 7.41], [5.93, 4.98, 3.79], [0.47, 8.04, 4.64], [6.47, 7.71, 4.08], [2.29, 6.62, 12.13], [7.33, 7.44, 12.39], [6.27, 12.26, 10.63]]}}, "density": {"method": "The volume that VASP's r²SCAN+rVV10 gave after the learned potential's quench.", "known_error": "It was about 4% under the measured density in 32 chalcogenide glasses and films.", "g_per_cm3": 4.79}, "thermal_conductivity": {"method": "Calculated by the harmonic theory of Allen and Feldman, in r²SCAN+rVV10 without spin, by our plane-wave PAW DFT code. That relaxed the cell's atoms again at its volume, to 0.003 eV/Å, and found its force constants by perturbation theory, at 300 eV and Γ. They were interpolated to 4×4×4 wavevectors, with the long-ranged forces of the Born charges. A mode's diffusivity sums its couplings to the others by the heat flux, and we gave that sum's delta function a Gaussian's standard deviation of 0.36 meV, which is four spacings of the lower half of the modes. The modes have Bose–Einstein statistics, and the structure is frozen at every temperature. Anharmonicity, the long free paths of sound waves, any electrons' heat and a film's interfaces are left out.", "known_error": "It usually reads low, and it failed its check on changes. For about 35 chalcogenide glasses and films at room temperature, it gave a median of about 0.75 of the measured value, and 0.6 to 1.15 for eight in ten. Most bulk selenides read about 0.7, as did Ge₂Sb₂Te₅, the best-measured film, while one laboratory's films and two Te-rich glasses mostly read high. It followed the changes among bulk Ge–Ga–Se glasses, but among like tellurides it did worse than assuming none. Other temperatures are unchecked, and many such glasses soften or crystallise below 600 K.", "cautions": ["Some of these results are doubtful; see the notes after them."], "at_300_k_w_per_m_k": 0.143, "along_x_y_and_z_at_300_k_w_per_m_k": [0.134, 0.126, 0.168], "by_temperature_w_per_m_k": {"100 K": 0.13, "150 K": 0.137, "200 K": 0.14, "250 K": 0.142, "300 K": 0.143, "400 K": 0.144, "500 K": 0.144, "600 K": 0.144}, "notes_on_the_results": {"cautions": ["In this cell, some interpolated modes away from Γ are imaginary, and are left out."]}}, "dielectric_response": {"method": "Perturbation theory in r²SCAN+rVV10 by our DFT code, on one shifted k-point, with the ions' part from the harmonic modes at Γ. One soft mode can dominate that part in a cell.", "known_error": "These weren't checked against measurements, and defect levels in a quenched cell's gap can inflate them. In 99 chalcogenide cells the electronic constant was a median 6% above that of a method in VASP, and the static one 9%. In this cell, the program warned that the k-points may be too few for this response.", "electronic_dielectric_constant": 11.5, "static_dielectric_constant": 17.3, "mean_born_charges_e": {"As": 0.99, "Se": -1.22, "Te": -0.51}}, "run_times": ["r²SCAN+rVV10 relaxation, perturbation theory with a field and Allen–Feldman sums in our DFT code (100 atoms): 1,385 s on 16 vCPUs (AMD EPYC)."]}